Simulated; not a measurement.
{"formula": "Sr2Si5N8", "space_group": "Pmn2_1", "property": "relaxed structure and ground state", "method": {"name": "r²SCAN", "program": "dft", "in_general": "The crystal is relaxed with density functional theory in a plane-wave PAW code, using r²SCAN, a meta-GGA functional, with spin. DFT starts from a learned potential's guess (PET-MAD or PET-OMat) where that lies near the starting structure, and from the starting structure too where the guess goes far. A few collinear magnetic orders are tried wherever a moment survives, and the relaxation keeps the starting symmetry unless such an order lowers it. All this is at 0 K, for perfectly ordered crystals, without zero-point energy, spin–orbit coupling, a Hubbard U or long-range dispersion forces."}, "values": {"volume_Å3_per_atom": 12.13, "density_g_per_cm3": 3.9, "formation_energy_eV_per_atom": -1.392, "cohesive_energy_eV_per_atom": 5.74, "band_gap_eV": 3.73, "least_direct_gap_eV": 3.76, "magnetic_order": "none"}, "structure": {"cell": {"a": 5.707, "b": 6.834, "c": 9.331}, "sites": [["Sr", "2a", 0, 0.117, 0], ["Sr", "2a", 0, 0.1285, 0.3682], ["Si", "2a", 0, 0.5801, 0.9071], ["Si", "2a", 0, 0.5982, 0.4663], ["Si", "2a", 0, 0.9453, 0.6907], ["Si", "4b", 0.2482, 0.6672, 0.1854], ["N", "2a", 0, 0.414, 0.5951], ["N", "2a", 0, 0.5746, 0.0965], ["N", "2a", 0, 0.8093, 0.8462], ["N", "2a", 0, 0.8255, 0.5299], ["N", "4b", 0.2473, 0.0872, 0.6964], ["N", "4b", 0.2494, 0.5559, 0.3573]], "relaxed_in": "r²SCAN", "starting_structure": "a calculated one from the Materials Project", "before_relaxation": {"space_group": "Pmn2_1", "cell": {"a": 5.708, "b": 6.839, "c": 9.331}, "sites": [["Sr", "2a", 0, 0.1175, 0], ["Sr", "2a", 0, 0.1288, 0.3683], ["Si", "2a", 0, 0.5801, 0.907], ["Si", "2a", 0, 0.5981, 0.4662], ["Si", "2a", 0, 0.9453, 0.6907], ["Si", "4b", 0.2483, 0.6672, 0.1852], ["N", "2a", 0, 0.4141, 0.5949], ["N", "2a", 0, 0.5747, 0.0964], ["N", "2a", 0, 0.8091, 0.8459], ["N", "2a", 0, 0.8251, 0.5301], ["N", "4b", 0.247, 0.0873, 0.6963], ["N", "4b", 0.2494, 0.5559, 0.3571]]}}, "notes_on_the_results": {"notes": ["Relaxed Sr₂Si₅N₈: space group Pmn2_1, 30 atoms in the primitive cell, 12.13 Å³ per atom, 3.90 g/cm³", "Neighbours: Sr1 has 10 N at 2.55 to 3.25 Å and 1 Si at 3.12 Å [1 more N at 3.81 Å]. Sr2 has 8 N (6 at 2.56 to 2.89 and 2 at 3.25 Å) and 4 Si (1 at 3.26 and 3 at 3.34 Å) [2 more N at 3.38 Å]. Si1, Si2 and Si4 have 4 N at 1.66 to 1.78 Å [SiN₄ tetrahedron, angles 105 to 115°]. Si3 has 4 N (3 at 1.71 and 1 at 1.72 Å) [SiN₄ tetrahedron, angles 106 to 119°]. N1 has 3 Si (1 at 1.74 and 2 at 1.76 Å) and 1 Sr at 2.88 Å. N2 has 3 Si (2 at 1.76 and 1 at 1.77 Å) and 1 Sr at 3.25 Å. N3 and N4 have 2 Si at 1.66 to 1.72 Å (140 to 143° apart) and 3 Sr (1 at 2.55 to 2.56 and 2 at 2.89 Å). N5 has 2 Si at 1.68 and 1.71 Å (125° apart) and 3 Sr (1 at 2.61, 1 at 2.72 and 1 at 3.17 Å). N6 has 3 Si (2 at 1.77 and 1 at 1.78 Å) and 2 Sr at 2.97 and 3.25 Å. The shortest Si–Si distance is 2.83 Å and Sr–Sr 3.44 Å.", "Formation energy: −1.392 eV per atom, from fcc Sr (space group Fm-3m, ferromagnetic in r²SCAN, unlike the real metal; the moments lower it by about 8 meV per atom), Si (space group Fd-3m) and N₂ molecules.", "Magnetism: no moments survive from a start with parallel spins.", "Band gap (r²SCAN): 3.73 eV, indirect, from a point near k = (0, 0.2, 0) to the zone-boundary point k = (0, 0.5, 0). At their nearest, the two edges' k-points lie 0.28 Å⁻¹ apart. The least direct gap is 3.76 eV, at a point near k = (0, 0.15, 0). Here k is in the reciprocal axes of the conventional cell."]}, "run_times": {"this_calculation": ["r²SCAN single point, 2 runs (30 atoms): 33 s (36 k-points, spin-polarised) and 45 s (120 k-points) on 4 vCPUs.", "r²SCAN relaxation (30 atoms, 36 k-points, 5 steps): 35 s on 4 vCPUs (Intel Xeon Platinum 8375C).", "r²SCAN single point with band energies, 2 runs (30 atoms, 36 k-points): 13 s (bands at 25 k-points) and 19 s (bands at 56 k-points) on 16 vCPUs (AMD EPYC).", "Together these used 16 vCPU-minutes."]}}